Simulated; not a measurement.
{"formula": "Tl2Te3", "space_group": "Cc", "property": "a U for most anions' p and metals' d shells, and the gap", "method": {"name": "ACBN0, starting from the crystal as relaxed in r²SCAN+rVV10", "program": "Octopus 16.4; Quantum ESPRESSO 7.5", "run_in": "PBEsol+U by ACBN0", "as_run": ["Octopus calculated a U, less its J, for each shell below, from its own orbitals and occupations by ACBN0, self-consistently in PBEsol, without spin or spin–orbit coupling and with no atom moved."], "by_quantity": ["band gap: PBEsol with ACBN0's U's"], "in_general": "ACBN0 gives most anions' p shells and most metals' filled or filling d shells a U, from their Hartree–Fock energy, self-consistently in PBEsol without spin–orbit coupling. Its orbitals aren't orthogonalised, which can change gaps by 1 eV. A magnet starts from its ground state's order, and its orbitals' states aren't searched. On 67 crystals, four magnetic, our tests missed measured gaps by 0.5 eV on average, and by up to 2.4. Octopus calculates the U's and the bands, and Quantum ESPRESSO checks the gap with the same U's. Our own scripts read the gaps from them."}, "notes": ["Octopus calculated a U, less its J, for each shell below, from its own orbitals and occupations by ACBN0, self-consistently in PBEsol, without spin or spin–orbit coupling and with no atom moved.", "The band edges were sought on the k-mesh, and at the ground state's own edges and nearest valleys."], "values": {"band_gap_by_ACBN0_in_eV": 0.59, "mean_U_of_the_most_electronegative_anion's_p_shell_by_ACBN0_in_eV": 3.0}, "structure": {"cell": {"a": 12.005, "b": 6.732, "c": 10.298, "beta": 123}, "sites": [["Tl", "4a", 0, 0.0127, 0], ["Tl", "4a", 0.0747, 0.4112, 0.7403], ["Te", "4a", 0.266, 0.2326, 0.5206], ["Te", "4a", 0.2852, 0.3537, 0.1375], ["Te", "4a", 0.3308, 0.0511, 0.8013]], "relaxed_in": "r²SCAN+rVV10", "starting_structure": "a calculated one from the Materials Project"}, "notes_on_the_results": {"notes": ["Hubbard U: Tl1 5d 13.90, Tl2 5d 13.96, Te1 5p 2.97, Te2 5p 3.02 and Te3 5p 3.00 eV. No other shell gets one. A state counts towards a U by its share on that shell, so the U is smaller, often by half, where the shell's band mixes with another.", "Band gap: those U's give 0.59 eV (Quantum ESPRESSO, which checks it, gives 0.59 eV). It is indirect, and the least direct one is 1.04 eV. In plain PBEsol, on the same structure, the gap is 0.34 eV."]}, "run_times": {"this_calculation": ["Octopus, PBEsol ACBN0 self-consistent DFT+U ground state with a second run without U (10 atoms, 2×2×2 k-mesh, 40×56×42 real-space grid): 28 min on 16 vCPUs (AMD EPYC)."]}}